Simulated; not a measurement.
{"formula": "TaRuAs", "space_group": "P-6m2", "property": "orbital make-up of the electronic states", "method": {"name": "r²SCAN, with Löwdin's projections of the states", "program": "our DFT code", "known_error": "In our tests on 61 crystals, our DFT code and VASP agreed within 0.05 eV on a centre and 1 point on a share nine times in ten, but another choice of orbitals often changes a share by 10 to 60% of itself, and typically moves a centre by 0.1 eV, or by 0.3 for an early metal's d and 0.7 for a metal's p."}, "notes": ["Our DFT code projects the states on free atoms' orbitals, made orthogonal by Löwdin's method, and our own script averages over energy, so counts and shares are approximate.", "A shell's centre is the mean energy of the middle 80% of its filled states, over all its element's atoms, and its marks are the means around their 10% and 90% points. Its count includes its share of the bonds, so a formally empty shell has one too.", "Energies are from the Fermi level, and states are counted down to −12 eV, or −17 for Ta 5d, As 4s and As 4p. A shell may have gaps between its marks, so its centre is a mean and needn't be a level. Weight in a distant band can pull a mark far out, and the centre too.", "Densities of states are of both spins, and are converged to about 5%, except beside narrow peaks and in dips. Those at the Fermi level are averaged over about 0.1 eV, so beside a steep edge they take in its tail.", "The rest of the states lies in shells that aren't named, such as most elements' outer s, or in no orbital, as between the atoms. Most metals' empty p shells aren't projected on, so their neighbours' counts and shares take in part of that weight.", "These states are calculated without spin–orbit coupling, which would split Ta 5d."], "structure": {"cell": {"a": 4.248, "c": 2.921}, "sites": [["Ta", "1a", 0, 0, 0], ["Ru", "1d", "1/3", "2/3", 0.5], ["As", "1f", "2/3", "1/3", 0.5]], "relaxed_in": "r²SCAN", "starting_structure": "a calculated one from the Alexandria database"}, "values": {"filled_shells": {"Ta 5d": {"electrons_per_atom": 4.0, "centre_eV": -3.05, "lower_mark_eV": -7.3, "upper_mark_eV": -0.8}, "Ru 4d": {"electrons_per_atom": 7.3, "centre_eV": -2.99, "lower_mark_eV": -5.7, "upper_mark_eV": -1.2}, "As 4s": {"electrons_per_atom": 1.5, "centre_eV": -12.68, "lower_mark_eV": -14.1, "upper_mark_eV": -6.3}, "As 4p": {"electrons_per_atom": 3.4, "centre_eV": -5.32, "lower_mark_eV": -7.5, "upper_mark_eV": -1.7}}, "states_at_the_fermi_level_per_eV_per_atom": 0.2, "mean_states_per_eV_per_atom_in_ranges_from_the_fermi_level": {"−1.5 to 0 eV": 0.59, "−0.3 to 0 eV": 0.21, "0 to 0.3 eV": 0.23, "0 to 1.5 eV": 0.66}, "shares_at_the_fermi_level_percent": {"Ta 5d": 43, "Ru 4d": 31, "As 4p": 15, "As 4s": 3, "the rest": 7}, "states_at_the_fermi_level_per_eV_per_atom_of_its_element": {"Ta 5d": 0.26, "Ru 4d": 0.19, "As 4s": 0.017, "As 4p": 0.093}}, "ground_state": {"method": "r²SCAN", "program": "our DFT code", "energy_above_hull_meV_per_atom": 137, "magnetic_order": "none"}, "notes_on_the_results": {"notes": ["Within 1.5 eV of the Fermi level the density of states, per eV and atom and averaged over about 0.1 eV, is highest (1.44) at +1.25 eV. Within 1.5 eV of the Fermi level it is lowest (0.19) at −0.05 eV.", "The remaining notes are on the crystal's structure and ground state.", "The crystal lies 137 meV per atom above another structure of this formula, one built by analogy with a form of TaRuSb, in space group F-43m."]}, "run_times": {"this_property": ["Our DFT code, r²SCAN single point with density of states (3 atoms, 1,200 k-points, 7,128-point k-mesh for the density of states): 34 s on 4 vCPUs (Intel Xeon)."]}}